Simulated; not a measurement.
{"formula": "Zn2SiSe4", "space_group": "I-42m", "property": "dielectric response", "method": {"name": "r²SCAN perturbation theory, at 0 K", "program": "dft", "known_error": "In our tests against measurements, in r²SCAN, electronic permittivities of main-group and closed-shell compounds were typically 4% too high (65 crystals), and static ones under 20 were 4% off (85, mostly measured at room temperature)."}, "notes": ["The indices and the reflectance, at normal incidence, hold well below the gap and above the vibrations, and the polarisability is by Clausius and Mossotti's relation. A single permittivity is a mean over directions, and the single index and the reflectance follow from the mean electronic permittivity. The principal indices are listed lowest first, and the birefringence is their spread.", "Tensors have x along a and y in the plane of a and b, and a Born tensor is that of the atom at its site's listed position, with a row for each direction of the field.", "The listed frequencies are harmonic, at Γ and transverse, with each degenerate set given once. Stability away from Γ wasn't calculated.", "The static permittivity is for a cell that keeps its shape, so it leaves out any part from a piezoelectric strain.", "The remaining notes are on the crystal's structure and ground state.", "The gap in r²SCAN is typically 20 to 30% too narrow, by our tests."], "caution": "Some of these results are doubtful; see the notes after them.", "structure": {"cell": {"a": 5.719, "c": 10.269}, "sites": [["Zn", "4d", 0, 0.5, 0.25], ["Si", "2a", 0, 0, 0], ["Se", "8i", 0.2429, 0.2429, 0.1135]], "relaxed_in": "r²SCAN", "starting_structure": "a calculated one, made by putting other elements into a structure from the Materials Project or the Crystallography Open Database and relaxing it with the learned potential PET-OMat"}, "values": {"static_permittivity": 8.98, "electronic_permittivity": 6.12, "ionic_permittivity": 2.85, "refractive_index": 2.47, "principal_refractive_indices": [2.463, 2.463, 2.497], "birefringence": 0.033, "reflectance_below_the_gap": 0.18, "electronic_polarisability_Å3_per_formula_unit": 25.3, "static_permittivity_tensor": [[8.95, 0, 0], [0, 8.95, 0], [0, 0, 9.04]], "electronic_permittivity_tensor": [[6.07, 0, 0], [0, 6.07, 0], [0, 0, 6.23]], "born_charges_e": [{"site": "Zn", "mean": 2.11, "tensor": [[2.16, 0.43, 0], [-0.43, 2.16, 0], [0, 0, 2.02]]}, {"site": "Si", "mean": 2.68, "tensor": [[2.52, 0, 0], [0, 2.52, 0], [0, 0, 2.98]]}, {"site": "Se", "mean": -1.72, "tensor": [[-1.71, 0.18, -0.44], [0.18, -1.71, -0.44], [-0.53, -0.53, -1.75]]}], "infrared_active_frequencies_cm-1": [76, 113, 151, 192, 197, 215, 377, 422], "permittivity_that_each_adds": [0.44, 0.23, 0.12, 0.27, 0.56, 0.66, 0.26, 0.33], "other_optical_frequencies_cm-1": [87, 139, 177, 224, 228], "highest_polar_longitudinal_frequency_cm-1": 440}, "ground_state": {"method": "r²SCAN", "program": "dft", "energy_above_hull_meV_per_atom": 12, "magnetic_order": "none"}, "notes_on_the_results": {"notes": ["The k-mesh may be coarse for the vibrations. It wasn't refined further, since a small error in their forces would change the static permittivity by under 4%.", "Of the 2.85 that the ions add to the mean permittivity, 0.66 comes from the vibration at 215 cm⁻¹ (kinetic energy 65% Se and 34% Zn), 0.56 from that at 197 cm⁻¹ (68% Zn and 31% Se) and 0.44 from that at 76 cm⁻¹ (70% Se and 29% Zn). The polar vibrations' mean frequency, weighted by what each adds and taken over inverse squares, is 144 cm⁻¹.", "The lowest optical vibration's kinetic energy is 70% Se and 29% Zn, and the highest one's 84% Si and 16% Se."]}, "run_times": {"this_property": ["r²SCAN DFPT Γ-point phonons, permittivity and Born charges with their ground state (7 atoms, 5×5×5 k-mesh, further k-points of its own for the field's response): 15 s on 16 vCPUs (AMD EPYC)."]}}